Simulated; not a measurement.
{"formula": "Ga7BN8", "space_group": "Cm", "property": "quasiparticle band gap", "method": {"name": "G₀W₀ from r²SCAN, without phonons or spin–orbit coupling, but for the values that name the coupling", "program": "dft", "known_error": "In our tests on 44 semiconductors without heavy atoms, none an oxide, G₀W₀ from r²SCAN missed the measured band gap by 0.15 eV on average, and was more often too wide."}, "notes": ["Whether the gap is direct is left open, since the calculated cell is nearly 4 copies of a smaller one, whose bands it folds together.", "For the gap with spin–orbit coupling, each band edge is moved as the coupling moves it in r²SCAN.", "Excitons absorb light below this gap: by some tens of meV in a covalent semiconductor, by up to several tenths of an eV in an oxide, and by 1 to 4 eV where molecular ions or separate groups, such as NO₂⁻ or VO₄³⁻, hold them.", "The DFT code gives the quasiparticle levels, and our own scripts extrapolate them in plane waves and k-points and interpolate them onto a denser mesh of k-points."], "values": {"band_gap_eV": 3.69, "gap_type": null, "least_direct_gap_eV": null, "numerical_error_eV": 0.06, "quasiparticle_weight_at_valence_top": 0.79, "quasiparticle_weight_at_conduction_bottom": 0.82, "gap_between_the_same_states_in_r²SCAN_eV": 2.54, "gap_between_the_same_states_with_bare_exchange_eV": 10.3, "band_gap_with_spin_orbit_eV": 3.69}, "structure": {"cell": {"a": 10.127, "b": 6.215, "c": 7.377, "beta": 133.1}, "sites": [["Ga", "2a", 0, 0, 0], ["Ga", "2a", 0.0972, 0, 0.6761], ["Ga", "2a", 0.5184, 0, 0.0025], ["Ga", "4b", 0.2661, 0.2506, 0.5136], ["Ga", "4b", 0.3446, 0.2446, 0.1737], ["B", "2a", 0.5934, 0, 0.6744], ["N", "2a", 0.3287, 0, 0.0038], ["N", "2a", 0.4301, 0, 0.6711], ["N", "2a", 0.792, 0, 0.9683], ["N", "2a", 0.9101, 0, 0.6752], ["N", "4b", 0.0777, 0.2775, 0.5267], ["N", "4b", 0.1548, 0.2452, 0.1754]], "relaxed_in": "r²SCAN", "starting_structure": "an ordered model of a disordered alloy, made by putting other elements into a structure from the Materials Project or the Crystallography Open Database and relaxing it with the learned potential PET-OMat"}, "ground_state": {"method": "r²SCAN", "program": "dft", "energy_above_hull_meV_per_atom": 136, "band_gap_eV": 2.54, "magnetic_order": "none"}, "notes_on_the_results": {"notes": ["On 32 k-points, with the screening and the empty bands cut off at 100 eV, G₀W₀'s gap is an unconverged 3.50 eV. Extrapolating the mesh, from 16 and 32 points, changes that by +0.01 eV. Extrapolating the basis, by runs with harder PAW files and cutoffs of up to 260 eV on a coarser mesh, and by a remainder that is fitted to higher cutoffs in small cells, changes it by +0.18 eV. The numerical error is about ±0.06 eV, mostly from the basis.", "Spin–orbit coupling changes r²SCAN's gap by under 0.02 eV."]}, "run_times": {"this_property": ["G₀W₀@r²SCAN quasiparticle energies with their ground state, 4 runs (16 atoms): from 11 s (6 k-points, 452 bands, 100 eV screening cutoff) to 61 s (6 k-points, 911 bands, 165 eV screening cutoff) on 4 vCPUs (AMD EPYC), summing to 2.1 min.", "G₀W₀@r²SCAN quasiparticle energies with their ground state, 2 runs (16 atoms): 20 s (32 k-points, 452 bands, 100 eV screening cutoff) and 53 s (6 k-points, 1,709 bands, 260 eV screening cutoff) on 16 vCPUs (AMD EPYC).", "r²SCAN single point with band energies (16 atoms, 63 k-points, bands at 12 k-points): 12 s on 4 vCPUs (AMD EPYC).", "r²SCAN+SOC single point with band energies (16 atoms, 63 k-points, with a search for the band edges over many further k-points): 25 s on 16 vCPUs (AMD EPYC).", "Together these used 36 vCPU-minutes."]}}